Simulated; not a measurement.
{"formula": "CaPd2F11", "space_group": "I4/mcm", "property": "electric field gradients and quadrupole couplings", "method": {"name": "r²SCAN", "program": "dft", "known_error": "In our tests on 74 crystals, none a known magnet or with a U, 83 quadrupole couplings lay typically 10% from the measured ones, but small ones can be far off, and in four salts with nearly degenerate d orbitals Fe's Mössbauer splittings were mostly 1.6 to 3 times too large."}, "notes": ["The gradients are for atoms at rest. Vzz is the tensor's principal value of largest size. A coupling is the size of eQVzz/h, for the isotope's tabulated quadrupole moment Q (Stone, IAEA, INDC(NDS)-0833, 2021). A site's number counts its element's sites in the structure's order.", "The gradients are those of the magnetic state, whose order, uneven filling of the orbitals or slight distortion can give a site a gradient or an asymmetry that the structure's symmetry forbids. Where it makes a site's atoms differ, the largest is given. An NQR line leaves out the hyperfine field of that order, which would split it.", "The remaining notes are on the crystal's structure and ground state.", "Without a U, r²SCAN can turn an insulating oxide or halide with moments into a metal.", "r²SCAN can give a metal moments that are too large, or that the real one lacks, and can choose the wrong order."], "caution": "Some of these results are doubtful; see the notes after them.", "structure": {"cell": {"a": 8.757, "c": 10.24}, "sites": [["Ca", "4a", 0, 0, 0.25], ["Pd", "8h", 0.162, 0.662, 0], ["F", "4d", 0, 0.5, 0], ["F", "8h", 0.309, 0.809, 0], ["F", "32m", 0.0568, 0.2261, 0.3692]], "relaxed_in": "r²SCAN", "starting_structure": "a calculated one from the Alexandria database"}, "values": {"sites": {"Ca": {"Vzz_1e21_V_per_m2": 1.2, "asymmetry": 0.0, "Vzz_axis": "along c", "isotope": "43Ca", "quadrupole_coupling_size_MHz": 1.19, "highest_NQR_line_MHz": 0.255}, "Pd": {"Vzz_1e21_V_per_m2": null}, "F1": {"Vzz_1e21_V_per_m2": 23.8, "asymmetry": 0.02}, "F2": {"Vzz_1e21_V_per_m2": 30.8, "asymmetry": 0.05}, "F3": {"Vzz_1e21_V_per_m2": 22.8, "asymmetry": 0.04}}}, "ground_state": {"method": "r²SCAN", "program": "dft", "energy_above_hull_meV_per_atom": 31, "magnetic_order": "ferromagnetic", "kind_of_order_is_decided_in_this_method": false}, "notes_on_the_results": {"notes": ["In 10²¹ V/m², Vzz comes out as +6.77 (asymmetry 0.28) at Pd. That isn't given as a value, since it's what is left of large parts that cancel, on which our codes have disagreed.", "At F1, F2 and F3, a coarser mesh of k-points may change the gradient by up to a quarter, or by 0.04 × 10²¹ V/m² where it is small.", "The remaining notes are on the crystal's structure and ground state.", "The magnetic order is undecided, since the lowest states are too close to rank with confidence.", "The ground state's Fermi level lies about 0.2 eV below a gap of about 1.6 eV, with 2 holes between them for every 28 atoms."]}, "run_times": {"this_property": ["r²SCAN single point with electric field gradients, 2 runs (28 atoms, spin-polarised): 28 s (5×5×5 k-mesh) and 56 s (7×7×7 k-mesh) on 16 vCPUs (AMD EPYC)."]}}